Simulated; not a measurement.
{"formula": "Pd2TiSn", "space_group": "Fm-3m", "property": "relaxed structure and ground state", "method": {"name": "OFR2", "program": "VASP 6.6.1", "in_general": "The crystal is relaxed with density functional theory in VASP, a plane-wave PAW code, using OFR2, a meta-GGA functional that takes the density's Laplacian in place of the orbitals' kinetic energy, with spin. DFT starts from a learned potential's guess (PET-MAD or PET-OMat) where that lies near the starting structure, and from the starting structure too where the guess goes far. A few collinear magnetic orders are tried wherever a moment survives, and the relaxation keeps the starting symmetry unless such an order lowers it. All this is at 0 K, for perfectly ordered crystals, without zero-point energy, spin–orbit coupling, a Hubbard U or long-range dispersion forces. VASP gives the energies, forces and stresses, and our own optimiser moves the atoms and the cell, with the stress corrected for the finite cutoff. In our tests 14 of 17 magnets with up to four atoms gave a result, for 4 to 38 core-hours each, and most larger ones hadn't after three hours on 16 CPUs. Its stress missed its energy's slope by enough to move the volumes of elemental H, Mn and Fe by 4 to 5%, and its forces on Zr were noisy by up to 0.08 eV/Å. Two elements that it doesn't take here converged in it to energies that seem too low by over 0.1 eV per atom, and a compound could do the same.", "caveats": ["In our tests this functional took one or more elements, which it isn't run on, to energies that seem too low by over 0.1 eV per atom. A compound could do the same."]}, "values": {"volume_Å3_per_atom": 16.28, "density_g_per_cm3": 9.68, "formation_energy_eV_per_atom": -0.602, "band_gap_eV": 0.0, "magnetic_order": "none"}, "structure": {"cell": {"a": 6.386}, "sites": [["Pd", "8c", 0.25, 0.25, 0.25], ["Ti", "4a", 0, 0, 0], ["Sn", "4b", 0.5, 0.5, 0.5]], "relaxed_in": "OFR2", "starting_structure": "a calculated one from the Materials Cloud three-dimensional crystals database, as copied in the data set Massive Atomic Diversity", "before_relaxation": {"space_group": "Fm-3m", "cell": {"a": 6.374}, "sites": [["Pd", "8c", 0.25, 0.25, 0.25], ["Ti", "4a", 0, 0, 0], ["Sn", "4b", 0.5, 0.5, 0.5]]}}, "notes_on_the_results": {"notes": ["Relaxed Pd₂TiSn: space group Fm-3m, 4 atoms in the primitive cell, 16.28 Å³ per atom, 9.68 g/cm³", "Neighbours: Pd has 4 Sn at 2.77 Å, 4 Ti at 2.77 Å and 6 Pd at 3.19 Å. Ti has 8 Pd at 2.77 Å and 6 Sn at 3.19 Å. Sn has 8 Pd at 2.77 Å and 6 Ti at 3.19 Å.", "Formation energy: −0.602 eV per atom, from fcc Pd (space group Fm-3m, ferromagnetic in OFR2, unlike the real metal), hcp Ti (space group P6_3/mmc) and grey Sn (space group Fd-3m).", "Magnetism: no moments. No lower state came from starting with parallel spins.", "Band gap (OFR2): none, so it is a metal. The density of states at the Fermi level, averaged over about 0.1 eV, is 0.60 per eV per atom."]}, "run_times": {"this_calculation": ["VASP, OFR2 single point, 3 runs (4 atoms, light settings): from 43 s (7×7×7 k-mesh) to 74 s (7×7×7 k-mesh, spin-polarised) on 4 vCPUs (AMD EPYC), summing to 2.9 min.", "The learned potential PET-OMat, finite-difference Hessian to precondition DFT's relaxation, 2 runs (4 atoms): 12 s each on 4 vCPUs (AMD EPYC).", "VASP, OFR2 relaxation (4 atoms, 7×7×7 k-mesh, 3 steps): 3.4 min on 4 vCPUs (AMD EPYC).", "VASP, OFR2 relaxation (4 atoms, 12×12×12 k-mesh, 3 steps): 2.1 min on 16 vCPUs (AMD EPYC).", "VASP, OFR2 single point with band energies (4 atoms, 9×9×9 k-mesh, bands at 72 k-points): 2.9 min on 4 vCPUs (AMD EPYC).", "Together these used 72 vCPU-minutes."]}}